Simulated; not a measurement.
{"series": "CH3CHCH2* → CH2CHCH2* + H* on IrSi(011)", "what_changes": "the layer that covers the face", "about": "These values are gathered from the members' own records, and the series may have further members that aren't given here. A pair of members is compared in the methods that have both. The methods disagree on it if two put it in opposite orders, each by more than any stated margin, and it's otherwise too close to tell if one is within that margin. Signs are counted likewise. A percentage is null where the mean size is within the margin. Agreement between methods doesn't show that they're right.", "quantities": [{"quantity": "the top above the free molecule, in eV", "methods_and_checks": ["Plane-wave PAW DFT. rev-vdW-DF2 made the structures and vibrations, from starts that learned potentials proposed, and r²SCAN+rVV10, optB88-vdW and RPBE are single points on those structures. optB88-vdW is close kin to rev-vdW-DF2, so their agreement shows little. RPBE has no dispersion, so it binds large fragments too weakly, to the slab and to each other. A star marks what is adsorbed. Energies are electronic, with no zero-point energy unless they say so. PET-MAD ran with D3 dispersion. A covered cell keeps its whole layer, and no barrier to getting through that is counted. Against 15 barriers of small molecules on Ru, Rh, Ir and NiAl, derived from measurements (three are those of functionals that match molecular beams, one of them RPBE), the mean absolute error was 0.41 eV (46% of the mean size) in rev-vdW-DF2, 0.50 (55%) in r²SCAN+rVV10, 0.35 (39%) in optB88-vdW and 0.16 (18%) in RPBE. On average rev-vdW-DF2 put the 7 from the gas 0.56 eV (77%) too low, the 5 splittings on the surface 0.29 eV (31%) too low and the 3 recombinations 0.28 eV (22%) too high. In rev-vdW-DF2, 29 differences between them of over 0.2 eV (0.87 on average) were 58% off, and 86% had the right sign. So rev-vdW-DF2 missed our pass mark (0.2 eV and 25%, with differences under 50% off and 85% right in sign). RPBE met it. Trends between faces are barely tested. No measured case had a halogen, a precursor or a large ligand, or was on Mo or a silicide. That check is of clean faces. Among spectators only two values were checked, water's binding among O on Ru and CO's barrier to burning among O on Rh (with 0.44 of a layer, against the measured 0.5), and the mean absolute error was 0.18 eV (20% of the mean size) in rev-vdW-DF2, 0.33 (37%) in r²SCAN+rVV10, 0.18 (21%) in optB88-vdW and 0.27 (30%) in RPBE. These are too few for a pass."], "members": [{"member": "none", "rev-vdW-DF2": -0.49, "r²SCAN+rVV10": -0.67, "optB88-vdW": -0.45, "RPBE": 0.32}, {"member": "Cl*, 8 in the cell, or 5.1 a nm²", "note": "Its own record lists doubts. ", "rev-vdW-DF2": -0.08, "r²SCAN+rVV10": -0.21, "optB88-vdW": -0.03, "RPBE": 1.38}, {"member": "Si*, 24 in the cell, or 15.3 a nm²", "note": "Its own record lists doubts.", "rev-vdW-DF2": -0.16, "r²SCAN+rVV10": -0.23, "optB88-vdW": -0.21, "RPBE": 0.48}], "agreement": {"margin": 0.05, "all methods but RPBE": {"on_each_member's_sign": {"agree": 2, "disagree": 0, "too_close_to_tell": 1}, "on_each_pair's_order": {"agree": 2, "disagree": 0, "too_close_to_tell": 1}}, "all methods": {"on_each_member's_sign": {"agree": 0, "disagree": 3}, "on_each_pair's_order": {"agree": 2, "disagree": 0, "too_close_to_tell": 1}}, "r²SCAN+rVV10 against rev-vdW-DF2": {"on_each_member's_sign": {"agree": 3, "disagree": 0}, "on_each_pair's_order": {"agree": 2, "disagree": 0, "too_close_to_tell": 1}, "mean_difference": -0.127, "mean_absolute_difference_as_percent_of_the_mean_size": 52.1, "mean_absolute_difference_in_changes_between_members_as_percent_of_their_mean_size": 26.8}, "optB88-vdW against rev-vdW-DF2": {"on_each_member's_sign": {"agree": 2, "disagree": 0, "too_close_to_tell": 1}, "on_each_pair's_order": {"agree": 3, "disagree": 0}, "mean_difference": 0.0133, "mean_absolute_difference_as_percent_of_the_mean_size": 19.2, "mean_absolute_difference_in_changes_between_members_as_percent_of_their_mean_size": 24.4}, "RPBE against rev-vdW-DF2": {"on_each_member's_sign": {"agree": 0, "disagree": 3}, "on_each_pair's_order": {"agree": 3, "disagree": 0}, "mean_difference": 0.97, "mean_absolute_difference_as_percent_of_the_mean_size": 398.6, "mean_absolute_difference_in_changes_between_members_as_percent_of_their_mean_size": 200.0}}}]}